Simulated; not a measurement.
{"formula": "RhPd14Cu", "space_group": "Amm2", "property": "magnetocrystalline anisotropy and orbital moments", "method": {"name": "r²SCAN with spin–orbit coupling, in the projected form, by second variation, summed by tetrahedra, without the spins' canting", "program": "dft", "known_error": "On 20 ferromagnetic metals in our tests, given their measured structures and orders, it had the measured easy direction for 16 and the anisotropy constant within a factor of two for 10, but another order can reverse its sign. r²SCAN has no unique form for spins that can tilt. On 60 random magnets with small cells, in the DFT code but with smearing, older PAW data and coarser k-meshes, the spin–orbit part in its multicollinear form, which we trust less, differed from the projected form's by a median of 21%, and had the other sign for 6."}, "notes": ["The anisotropy is for 0 K, and includes the dipolar energy. We haven't tested the orbital moments against measurements.", "An element's sites are numbered as they come in the structure.", "The remaining notes are on the crystal's structure and ground state.", "r²SCAN can give a metal moments that are too large, or that the real one lacks, and can choose the wrong order."], "caution": "Some of these results are doubtful; see the notes after them.", "structure": {"cell": {"a": 9.021, "b": 5.489, "c": 9.536}, "sites": [["Rh", "2a", 0, 0, 0], ["Pd", "2b", 0.5, 0, 0.1684], ["Pd", "2b", 0.5, 0, 0.6684], ["Pd", "4c", 0.2474, 0, 0.336], ["Pd", "4c", 0.2481, 0, 0.8357], ["Pd", "4d", 0, 0.2505, 0.252], ["Pd", "4e", 0.5, 0.2495, 0.4188], ["Pd", "8f", 0.2437, 0.2492, 0.5836], ["Cu", "2a", 0, 0, 0.5003]], "relaxed_in": "r²SCAN", "starting_structure": "a calculated one from the Alexandria database"}, "values": {"anisotropy_constant_MJ_per_m3": 0.14, "anisotropy_energy_meV_per_magnetic_atom": 0.2, "easy_axis": "b", "hard_axis": "c", "direction_is_clear_of_the_k_point_error": false, "spin_magnetisation_T": 0.35, "orbital_moments_μB": {"spins along b": {"Rh": 0.111, "Pd1": 0.064, "Pd2": 0.038, "Pd3": 0.051, "Pd4": 0.051, "Pd5": 0.047, "Pd6": 0.057, "Pd7": 0.048, "Cu": 0.006}, "spins along a": {"Rh": 0.131, "Pd1": 0.054, "Pd2": 0.049, "Pd3": 0.05, "Pd4": 0.052, "Pd5": 0.046, "Pd6": 0.056, "Pd7": 0.051, "Cu": 0.005}}}, "ground_state": {"method": "r²SCAN", "program": "dft", "energy_above_hull_meV_per_atom": 33, "magnetic_order": "ferromagnetic"}, "notes_on_the_results": {"notes": ["Spin–orbit coupling is added to the collinear state by second variation. In r²SCAN the spin moments within atomic spheres are Rh 1.35, Pd1 0.43, Pd2 0.41, Pd3 0.41, Pd4 0.42, Pd5 0.42, Pd6 0.46, Pd7 0.42, Cu 0.08 μB. The magnetic atoms are taken to be those of Rh.", "The easiest direction comes out as b. Spins along a cost 0.204 meV per magnetic atom more, and along c, the hardest, 0.506. The barrier between the first two is K = 0.138 MJ/m³, to within about 0.119 from the k-points and how they are summed. K is too near its error, so which direction is easier isn't settled.", "In meV per magnetic atom, the energy along a less that along b is made of +0.138 from spin–orbit coupling in second variation with smearing, +0.068 from removing the smearing and −0.003 from the dipolar fields between the atoms (without a sample's shape). Half the change in each element's spin–orbit energy is Rh −0.254, Pd +0.316, Cu +0.062. That splits what two elements cause together equally between them, and would add up to the first part if second order were exact.", "Orbital moments are means over a site's atoms, projected on orthogonalised (Löwdin) atomic orbitals, in second variation, and positive where parallel to the atom's spin.", "The anisotropy field 2|K|/M would be 1.00 T and the hardness 1.20, but no field, magnetic hardness or energy product is given as a value, since K's sign isn't settled.", "The dipolar part is summed over the spin density of the run without spin–orbit coupling. It leaves out each atom's field on itself, taking an atom to be all the points that lie nearest to it.", "In its projected form, r²SCAN sees the spin density only along the direction that is being tested, so a tilt of the spins away from that direction has no exchange field. Symmetry lets the spins cant when they lie along some of these directions. The projected form leaves out the energy of that canting, which can exceed the whole anisotropy, and reverse its sign.", "The finest k-mesh has 5,292 points. The directions' energies are summed on it by tetrahedra, which have no smearing but converge more slowly with the k-mesh. The density, the spin and orbital moments and the elements' shares have a Gaussian smearing of 0.1 eV. The PAW data and the cutoff, of 495 eV, are the defaults of the DFT code.", "The remaining notes are on the crystal's structure and ground state.", "The ground state leaves out spin–orbit coupling, which is strong on Rh, and can change or remove the moments, and with them the order and any gap."]}, "run_times": {"this_property": ["r²SCAN single point (16 atoms, 196 k-points, spin-polarised): 69 s on 8 vCPUs (Intel Xeon).", "NumPy and SciPy, dipolar sum over the spin density: 7 s on 8 vCPUs (Intel Xeon).", "r²SCAN single point with force-theorem magnetic anisotropy, continued from the converged state, 2 runs (16 atoms, 196 k-points, spin-polarised): 9.8 min (1,568-point k-mesh for the non-self-consistent bands) and 28 min (5,292-point k-mesh for the non-self-consistent bands) on 8 vCPUs (Intel Xeon).", "Together these used 5.1 vCPU-hours."]}}